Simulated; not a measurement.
{"formula": "Co3Zn2", "space_group": "R-3m", "property": "magnetocrystalline anisotropy and orbital moments", "method": {"name": "r²SCAN with spin–orbit coupling, in the projected form, by second variation, summed by tetrahedra", "program": "dft", "known_error": "On 20 ferromagnetic metals in our tests, given their measured structures and orders, it had the measured easy direction for 16 and the anisotropy constant within a factor of two for 10, but another order can reverse its sign. r²SCAN has no unique form for spins that can tilt. On 60 random magnets with small cells, in the DFT code but with smearing, older PAW data and coarser k-meshes, the spin–orbit part in its multicollinear form, which we trust less, differed from the projected form's by a median of 21%, and had the other sign for 6. In the projected form, second variation came within 10% of self-consistent runs for 56 of the 58 of those that had both."}, "notes": ["These values belong to the calculated collinear order, which may well not be the real one, and another order would have others.", "The anisotropy is for 0 K, and includes the dipolar energy. We haven't tested the orbital moments against measurements.", "The remaining notes are on the crystal's structure and ground state.", "r²SCAN puts the magnetic metals Cr, Fe and Co too low in energy beside many of their compounds, so one that has been made can seem unstable, most of all where that element is among its competing phases.", "r²SCAN can give a metal moments that are too large, or that the real one lacks, and can choose the wrong order."], "caution": "The crystal's structure or ground state is in some doubt; see the notes after the results.", "values": {"anisotropy_constant_MJ_per_m3": -0.1, "anisotropy_energy_meV_per_magnetic_atom": -0.012, "easy_plane_at_right_angles_to": "c", "direction_is_clear_of_the_k_point_error": true, "field_that_turns_it_out_of_the_plane_T": 0.82, "spin_magnetisation_T": 0.31, "orbital_moments_μB": {"spins along c": {"Co1": 0.077, "Co2": 0.082}, "spins along a": {"Co1": 0.093, "Co2": 0.074}}}, "structure": {"cell": {"a": 2.548, "c": 31.326}, "sites": [["Co", "3a", 0, 0, 0], ["Co", "6c", 0, 0, 0.1975], ["Zn", "6c", 0, 0, 0.4015]], "relaxed_in": "r²SCAN", "starting_structure": "a calculated one from the Alexandria database"}, "ground_state": {"method": "r²SCAN", "program": "dft", "energy_above_hull_meV_per_atom": 86, "magnetic_order": "ferrimagnetic", "kind_of_order_is_decided_in_this_method": false}, "notes_on_the_results": {"notes": ["In the calculated order, spins are parallel out to 4.41 Å, and opposed in all of the Co1–Co2 pairs at 4.50 Å and in none of the Co1–Co1 pairs at 5.10 Å. An element's sites are numbered as they come in the structure. The real crystal's pattern can be another.", "Spin–orbit coupling is added to the collinear state by second variation. In r²SCAN the spin moments within atomic spheres are Co1 −1.90, Co2 1.83 μB.", "The spins lie in the plane at right angles to c. Along c they cost 0.0124 meV per magnetic atom more, so K = −0.101 MJ/m³, to within about 0.036 from the k-points and how they are summed.", "In meV per magnetic atom, the energy along a less that along c is made of +0.069 from spin–orbit coupling in second variation with smearing, −0.002 from removing the smearing and −0.079 from the dipolar fields between the atoms (without a sample's shape). Half the change in each element's spin–orbit energy is Co +0.075, Zn −0.006. That splits what two elements cause together equally between them, and would add up to the first part if second order were exact.", "Orbital moments are means over a site's atoms, projected on orthogonalised (Löwdin) atomic orbitals, in second variation, and positive where parallel to the atom's spin.", "As a magnet it has no easy axis, and so no magnetic hardness.", "The dipolar part is summed over the spin density of the run without spin–orbit coupling. It leaves out each atom's field on itself, taking an atom to be all the points that lie nearest to it. With touching spheres as the atoms, it would be −0.078 meV per magnetic atom, in place of −0.079.", "In its projected form, r²SCAN sees the spin density only along the direction that is being tested, so a tilt of the spins away from that direction has no exchange field.", "By the DFT code's own check, the state without spin–orbit coupling may be unstable. No lower one was sought, and it could have another anisotropy.", "The finest k-mesh has 5,400 points. The directions' energies are summed on it by tetrahedra, which have no smearing but converge more slowly with the k-mesh. The density, the spin and orbital moments and the elements' shares have a Gaussian smearing of 0.1 eV. The PAW data and the cutoff, of 561 eV, are the defaults of the DFT code.", "The remaining notes are on the crystal's structure and ground state.", "The magnetic order is undecided, since the lowest states are too close to rank with confidence."]}, "run_times": {"this_property": ["r²SCAN single point (5 atoms, 675 k-points, spin-polarised): 32 s on 4 vCPUs (Intel Xeon).", "NumPy and SciPy, dipolar sum over the spin density: 4 s on 4 vCPUs (Intel Xeon).", "r²SCAN single point with force-theorem magnetic anisotropy, continued from the converged state (5 atoms, 675 k-points, 5,400-point k-mesh for the non-self-consistent bands, spin-polarised): 3.6 min on 4 vCPUs (Intel Xeon).", "Together these used 17 vCPU-minutes."]}}